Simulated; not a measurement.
{"formula": "AgGeF5", "space_group": "C2/c", "property": "effective masses", "method": {"name": "r²SCAN without spin–orbit coupling or phonons, as the bare bands' conductivity masses, averaged over each edge's carriers at 300 K", "program": "The DFT code and BoltzTraP2 26.3.1", "known_error": "We have no test on bands as narrow as its holes', whose masses depend strongly on the functional, and whose real carriers often hop as small polarons, while in our tests the electrons' masses of 12 semiconductors were 8% off HSE06's."}, "notes": ["A carrier's mass is the harmonic mean over directions.", "The distance to the next band is the least at one k-point, among the states within 0.1 eV of the edge.", "A density-of-states mass gives the effective density of states at 300 K, and can lie under the conductivity mass where a band isn't parabolic.", "Values are capped at 50 mₑ. A heavier mass is only rough, and the interpolation's noise can make it far too light.", "Coordinates of k are in the reciprocal axes of the conventional cell.", "The remaining notes are on the crystal's structure and ground state.", "r²SCAN puts Cu's and Ag's filled d levels too high, so such a compound's gap is typically 1 to 2 eV too narrow, and can close."], "caution": "The crystal's structure or ground state is in some doubt; see the notes after the results.", "values": {"electron_mass_mₑ": 0.53, "electron_masses_by_direction_mₑ": {"along [101]": 0.52, "across that direction": 0.54}, "electron_density_of_states_mass_mₑ": 0.53, "effective_density_of_conduction_states_at_300_K_per_cm3": 9.7e+18, "conduction_bottom_at": "Γ", "distance_to_the_next_conduction_band_eV": 3.24, "hole_mass_mₑ": 50, "hole_masses_by_direction_mₑ": {"at 19° from the normal to the ab plane": 32, "at 19° from a": 47, "along b": "over 50"}, "hole_density_of_states_mass_mₑ": 38, "effective_density_of_valence_states_at_300_K_per_cm3": 6e+21, "valence_top_at": "zone-boundary point k = (0.5, 0.5, 0)", "distance_to_the_next_valence_band_eV": 0.0}, "structure": {"cell": {"a": 8.733, "b": 6.578, "c": 7.497, "beta": 112.84}, "sites": [["Ag", "4e", 0, 0.478, 0.25], ["Ge", "4a", 0, 0, 0], ["F", "4e", 0, 0.0503, 0.25], ["F", "8f", 0.0639, 0.2563, -0.0023], ["F", "8f", 0.2082, 0.079, 0.6064]], "relaxed_in": "r²SCAN", "starting_structure": "a calculated one from the Open Quantum Materials Database"}, "ground_state": {"method": "r²SCAN", "program": "dft", "energy_above_hull_meV_per_atom": 18, "magnetic_order": "none"}, "notes_on_the_results": {"notes": ["Holes, whose edge lies at the zone-boundary point k = (0.5, 0.5, 0): 32.1 mₑ at 19° from the normal to the ab plane, 47.0 at 19° from a and 130 along b, with a harmonic mean of 49.9. Their density-of-states mass, with all bands and valleys, is 38.4 mₑ. At the edge's own wavevector, the next band lies 0.07 eV lower. Among the states within 0.1 eV of the edge, that vertical distance falls to zero.", "The remaining notes are on the crystal's structure and ground state.", "The crystal lies 18 meV per atom above another structure of this formula, one from Alexandria in space group C2/c too but with its atoms arranged differently."]}, "run_times": {"this_property": ["r²SCAN single point with band energies, 5 runs (14 atoms, 48 k-points): from 8 s (bands at 82 k-points) to 18 s (bands at 320 k-points) on 16 vCPUs (AMD EPYC), summing to 55 s.", "r²SCAN single point with band energies (14 atoms, 48 k-points, bands at 1 k-point): 7 s on 4 vCPUs (AMD EPYC).", "BoltzTraP2, band interpolation and Boltzmann transport (14 atoms, 5 bands, 319 irreducible k-points): 7 s on 4 vCPUs (AMD EPYC).", "Together these used 16 vCPU-minutes."]}}